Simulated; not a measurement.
{"formula": "Ca2PbOsO6", "space_group": "R3", "property": "magnetic ground state among collinear orders", "method": {"name": "r²SCAN", "program": "dft", "known_error": "On oxides and halides that come out as metals without a U in our tests, it told rightly whether a magnet has a net moment or is an antiferromagnet in 25 of 44, and gave moments to 32 of 38 that have no magnetic order. Its competing phases and elements may have used any of our builds. Put on one zero, their energies agreed within 0.13 meV per atom in nine of ten, but about one magnetic run in fifty ended in another state."}, "notes": ["The moments are spins alone, and a site's is that within a sphere whose radius is about 0.4 of its atom's shortest bond. That holds only a third to three quarters of a 4d or 5d ion's spin.", "A label such as O2 counts that element's sites, in the structure's order.", "The values with spin–orbit coupling rest on a further run, with no atom moved and the spins started along c. All the others leave it out.", "The polarisation is averaged over about 0.1 eV.", "Without a U, r²SCAN can turn an insulating oxide or halide with moments into a metal.", "The magnetic orders were compared without spin–orbit coupling, which is strong on Os, and can change which is lowest.", "r²SCAN can give a metal moments that are too large, or that the real one lacks, and can choose the wrong order."], "caution": "Some of these results are doubtful; see the notes after them.", "values": {"magnetic_order": "ferromagnetic", "kind_of_order_is_decided_in_this_method": true, "net_moment_μB_per_formula_unit": 2.0, "magnetisation_T": 0.16, "site_moments_μB": {"Os": 0.91, "O2": 0.1}, "spin_polarisation_at_fermi_level_percent": 100, "whole_band_gap_of_the_insulating_spin_eV": 1.68, "with_spin_orbit": {"sizes_of_spin_moments_μB": {"Os": 0.85}, "net_spin_moment_μB_per_formula_unit": 1.89}, "without_it_on_the_same_k_points": {"sizes_of_spin_moments_μB": {"Os": 0.91}, "net_spin_moment_μB_per_formula_unit": 2.0}, "list_of_orders": [{"order": "parallel spins", "energy_meV_per_magnetic_atom": 0}, {"order": "spins opposed in 1/3 of the Os–Os pairs at 5.70 Å and 1/6 at 6.08 Å", "energy_meV_per_magnetic_atom": 31}, {"order": "spins opposed in 2/3 of the Os–Os pairs at 5.70 Å and 2/3 at 6.08 Å", "energy_meV_per_magnetic_atom": 39}, {"order": "spins opposed in 2/3 of the Os–Os pairs at 5.70 Å and 1/3 at 6.08 Å", "energy_meV_per_magnetic_atom": 64}]}, "structure": {"cell": {"a": 5.704, "c": 15.342}, "sites": [["Ca", "3a", 0, 0, 0], ["Ca", "3a", 0, 0, 0.4863], ["Pb", "3a", 0, 0, 0.2187], ["Os", "3a", 0, 0, 0.6915], ["O", "9b", 0.0041, 0.7342, 0.6083], ["O", "9b", 0.0138, 0.2924, 0.7537]], "relaxed_in": "r²SCAN", "starting_structure": "a calculated one from the Alexandria database"}, "ground_state": {"method": "r²SCAN", "program": "dft", "energy_above_hull_meV_per_atom": 65}, "notes_on_the_results": {"notes": ["By their coarse meshes of k-points, the list's energies can be several meV off.", "This is the lowest state found from eight collinear starts. The list's distances and energies, per Os, are from rougher runs with fewer k-points, on the structure relaxed from parallel spins. With the two compared states relaxed and with the full k-points, the best other state of short period (spins opposed in 2/3 of the pairs at 5.70 Å and 2/3 at 6.08 Å) lies 18.9 meV per Os higher. An order that turns over less often, as with two layers up and two down, or unevenly, as with one spin in four, lies closer to parallel spins, at +17.4 meV per Os with the full k-points, but isn't counted as the best other state. The list leaves out further states, from +79 up.", "The best other state, which lay at +39 meV per Os in the rougher runs, has relaxed into a structure that differs from the ground state's by a strain of up to 1.6% and shifts of up to 0.10 Å. A start with parallel spins that is relaxed from there reaches no clearly lower form.", "The Os ions lie on a symmetry axis and, by a rough count from the net moment, may have their d level partly filled. Uniform strains that split it led to no clearly lower state, but no run started from a Jahn–Teller distortion that alternates from ion to ion. So r²SCAN could have missed a gap that needs such a distortion, or an order of the orbitals or charges.", "It is a half-metal, with its gap in the minority spin."]}}